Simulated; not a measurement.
{"formula": "AgBiP2Se6", "space_group": "R-3", "property": "relaxed structure and ground state", "method": {"name": "revPBE", "program": "dft", "in_general": "The crystal is relaxed with density functional theory in a plane-wave PAW code, using revPBE, a GGA functional, with spin. DFT starts from a learned potential's guess (PET-MAD or PET-OMat) where that lies near the starting structure, and from the starting structure too where the guess goes far. A few collinear magnetic orders are tried wherever a moment survives, and the relaxation keeps the starting symmetry unless such an order lowers it. All this is at 0 K, for perfectly ordered crystals, without zero-point energy, spin–orbit coupling, a Hubbard U or long-range dispersion forces.", "caveats": ["Spin–orbit coupling, which is left out, may narrow or close this gap. In our tests on 266 insulators with bismuth, pooled over methods from PBE and r²SCAN to hybrids and G₀W₀, it took 0.45 eV off the gap in the median, and up to 1.7."]}, "caution": "Some of these results are doubtful; see the notes after them.", "structure": {"cell": {"a": 6.853, "c": 57.76}, "sites": [["Ag", "6c", 0, 0, 0.0835], ["Bi", "6c", 0, 0, 0.4169], ["P", "6c", 0, 0, 0.23], ["P", "6c", 0, 0, 0.2697], ["Se", "18f", -0.0215, 0.3393, 0.6145], ["Se", "18f", 0.0275, 0.6728, 0.8852]], "relaxed_in": "revPBE", "starting_structure": "a measured one from the Crystallography Open Database", "before_relaxation": {"space_group": "R-3", "cell": {"a": 6.652, "c": 39.615}, "sites": [["Ag", "6c", 0, 0, 0.0944], ["Bi", "6c", 0, 0, 0.412], ["P", "6c", 0, 0, 0.2221], ["P", "6c", 0, 0, 0.279], ["Se", "18f", 0.0012, 0.3761, 0.6278], ["Se", "18f", 0.0098, 0.6437, 0.8712]]}}, "values": {"volume_Å3_per_atom": 39.15, "density_g_per_cm3": 3.62, "formation_energy_eV_per_atom": -0.184, "band_gap_eV": 1.44, "least_direct_gap_eV": 1.55, "magnetic_order": "none"}, "measured": ["Measured at an unlisted temperature: a = 6.652 Å and c = 39.615 Å (Gave et al., Inorganic Chemistry, 2005; COD 4327327). The relaxed volume is 54.8% larger. In the measured cell, the relaxed fractional coordinates put the farthest atom 0.58 Å from its measured place. One Ag atom's 6 nearest Se in the measured crystal lie at a mean of 2.90 Å, and in the relaxed one the same atoms lie at a mean of 2.96 Å. Either the calculation or the measurement may be at fault, since published coordinates are often much less sure than the cell."], "notes_on_the_results": {"notes": ["Relaxed AgBiP₂Se₆: space group R-3, 20 atoms in the primitive cell, 39.15 Å³ per atom, 3.62 g/cm³", "Neighbours: Ag has 6 Se at 2.96 Å [AgSe₆ octahedron, angles 86 to 98°]. Bi has 6 Se at 3.01 Å [BiSe₆ octahedron, angles 88 to 96°]. P1 has 3 Se at 2.22 Å and 1 P at 2.29 Å. P2 has 3 Se at 2.22 Å and 1 P at 2.29 Å. Se1 has 1 P at 2.22 Å, 1 Ag at 2.96 Å and 1 Bi at 3.01 Å. Se2 has 1 P at 2.22 Å, 1 Ag at 2.96 Å and 1 Bi at 3.01 Å. The shortest Ag–Bi distance is 3.96 Å.", "The strongest bonds, judged by their lengths, form layers, and the shortest contact between those is Se–Se at 6.34 Å.", "DFT ends in this structure both from the starting structure and from a learned potential's guess.", "Formation energy: −0.184 eV per atom, from fcc Ag (space group Fm-3m), rhombohedral Bi (space group R-3m), black P (space group Cmce; measured enthalpies usually start from red P or else from white P, which lies higher) and trigonal Se (space group P3_121).", "Magnetism: no moments survive from a start with parallel spins.", "Band gap (revPBE): 1.44 eV, indirect, from a point near k = (0.33, 0.33, 0.46) to Γ. The least direct gap is 1.55 eV, at a point near k = (0.66, −0.33, 0.04). Spin–orbit coupling, which is left out, may narrow or close this gap. In our tests on 266 insulators with bismuth, pooled over methods from PBE and r²SCAN to hybrids and G₀W₀, it took 0.45 eV off the gap in the median, and up to 1.7. Here k is in the reciprocal axes of the conventional cell."], "on_the_method": {"caveats": ["Its layers, chains or molecules are all but unbound in this functional, so its volume probably depends on where the relaxation stopped."]}}, "run_times": {"this_calculation": ["revPBE single point, 2 runs (20 atoms, 25 k-points, spin-polarised): 15 s each on 4 vCPUs (AMD EPYC).", "revPBE relaxation, 4 runs (20 atoms): from 10 s (16 k-points, 2 steps) to 59 s (25 k-points, 14 steps) on 4 vCPUs (AMD EPYC), summing to 1.9 min.", "revPBE relaxation (20 atoms, 64 k-points, 2 steps): 7 s on 16 vCPUs (Intel Xeon).", "revPBE single point with band energies, 3 runs (20 atoms, 16 k-points): from 12 s (bands at 47 k-points) to 26 s (bands at 27 k-points) on 16 vCPUs, summing to 60 s.", "Together these used 27 vCPU-minutes."]}}